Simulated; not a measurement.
{"formula": "Ba2IrF8", "space_group": "C2/m", "property": "dielectric response", "method": {"name": "r²SCAN finite displacements for the vibrations and the Born charges, by forces and Berry phases, and HSE06 perturbation theory for the electronic permittivity, at 0 K, in its magnetic order and averaged over that order's domains", "program": "dft", "known_error": "In our tests of this method on magnetic insulators in which HSE06 gave a value, most of them with a U, the electronic permittivity was typically 5% from the measured one (12 crystals, whose mean errors reached 10%), and the static one typically 7% (15, many measured at room temperature, whose mean errors reached 21%), but no tested crystal had a moment on a 4d or 5d metal."}, "notes": ["Perturbation theory here doesn't take r²SCAN with spin, so the electronic permittivity is HSE06's, on the same structure.", "The indices and the reflectance, at normal incidence, hold well below the gap and above the vibrations, and the polarisability is by Clausius and Mossotti's relation. A single permittivity is a mean over directions, and the single index and the reflectance follow from the mean electronic permittivity. The principal indices are listed lowest first, and the birefringence is their spread.", "Tensors have x along a and y in the plane of a and b, and a Born tensor is that of the atom at its site's listed position, with a row for each direction of the field. An element's sites are numbered in the structure's order.", "The listed frequencies are harmonic, at Γ and transverse, with each degenerate set given once, and a negative one is imaginary. Stability away from Γ wasn't calculated.", "The values leave out spin–orbit coupling.", "The remaining notes are on the crystal's structure and ground state.", "The magnetic orders were compared without spin–orbit coupling, which is strong on Ir, and can change which is lowest.", "r²SCAN can choose the wrong magnetic order, or give one to a crystal that really has none."], "caution": "Some of these results are doubtful; see the notes after them.", "structure": {"cell": {"a": 10.709, "b": 8.011, "c": 4.929, "beta": 109.76}, "sites": [["Ba", "4i", 0.3355, 0, 0.6393], ["Ir", "2a", 0, 0, 0], ["F", "4i", 0.1099, 0, 0.765], ["F", "4i", 0.411, 0, 0.1932], ["F", "8j", 0.1195, 0.1693, 0.2427]], "relaxed_in": "r²SCAN", "starting_structure": "a calculated one from the Alexandria database"}, "values": {"static_permittivity": null, "electronic_permittivity": 2.27, "ionic_permittivity": null, "refractive_index": 1.51, "principal_refractive_indices": [1.472, 1.52, 1.532], "birefringence": 0.06, "reflectance_below_the_gap": 0.041, "electronic_polarisability_Å3_per_formula_unit": 14.2, "static_permittivity_tensor": null, "electronic_permittivity_tensor": [[2.35, 0, 0], [0, 2.17, 0], [0, 0, 2.31]], "born_charges_e": [{"site": "Ba", "mean": 2.73, "tensor": [[2.96, 0, 0.09], [0, 2.37, 0], [-0.02, 0, 2.87]]}, {"site": "Ir", "mean": 3.44, "tensor": [[3.7, 0, -0.22], [0, 3.06, 0], [-0.01, 0, 3.56]]}, {"site": "F1", "mean": -1.02, "tensor": [[-1.73, 0, 0.75], [0, -0.42, 0], [0.81, 0, -0.89]]}, {"site": "F2", "mean": -1.29, "tensor": [[-1.47, 0, 0.12], [0, -0.74, 0], [0.19, 0, -1.66]]}, {"site": "F3", "mean": -1.07, "tensor": [[-0.8, -0.38, -0.43], [-0.41, -1.37, -0.55], [-0.49, -0.51, -1.05]]}], "infrared_active_frequencies_cm-1": [70, 94, 109, 121, 194, 217, 239, 244, 251, 261, 267, 307, 511, 511, 594], "permittivity_that_each_adds": null, "other_optical_frequencies_cm-1": [-525, 67, 77, 80, 103, 131, 137, 161, 185, 214, 220, 250, 280, 554, 631], "highest_polar_longitudinal_frequency_cm-1": 649}, "ground_state": {"method": "r²SCAN", "program": "dft", "energy_above_hull_meV_per_atom": 49, "magnetic_order": "antiferromagnetic"}, "notes_on_the_results": {"notes": ["The static permittivity is too unsure to count as a result. A vibration at Γ is imaginary, at 525i cm⁻¹, so in r²SCAN the crystal would distort, unless zero-point motion or heat holds it. The ions' response holds only at a minimum. Moving the atoms along the vibration at 525i cm⁻¹ would lower the space group to P-1. As calculated, the static permittivity would be 6.00 along b, and from 5.82 to 6.33 in the plane of a and c, with a mean of 6.05.", "The lowest optical vibration's kinetic energy is 97% F, and the highest one's 100% F.", "By site, the lowest vibration's kinetic energy is 96% F3.", "Where the gap without exact exchange is narrow or closed, as it is here, HSE06's electronic permittivity can be far off.", "The structure's symmetry forbids piezoelectricity.", "For comparison, the crystal was relaxed again and calculated wholly in PBEsol, with a U of 2.5 eV on Ir. Its volume there is 1.6% smaller. Its gap on the k-mesh is then 1.10 eV. That gives a mean electronic permittivity of 2.50 and a static one of 6.55, with the lowest vibration at 68 cm⁻¹. That relaxation, and any run in PBEsol with phonons or Berry phases, count in this record's times, but not in its values.", "The remaining notes are on the crystal's structure and ground state.", "Without a U, the gap in r²SCAN of a compound with moments on an open d shell can be several times too narrow."]}, "run_times": {"this_property": ["r²SCAN finite-difference Γ-point phonons with their ground state (22 atoms, 112 k-points, spin-polarised): 26 min on 16 vCPUs (Intel Xeon).", "r²SCAN single point with Berry-phase polarisation, 34 runs (22 atoms, 144 k-points, spin-polarised): 42 s to 7.3 min each on 16 vCPUs, summing to 85 min.", "HSE06 single point (22 atoms, 36 k-points, spin-polarised): 2.1 min on 16 vCPUs (Intel Xeon).", "HSE06 DFPT permittivity and Born charges with their ground state (22 atoms, 36 k-points, further k-points of its own for the field's response, spin-polarised): 20 min on 32 vCPUs (Intel Xeon).", "PBEsol+U single point, 3 runs (22 atoms, spin-polarised): from 10 s (36 k-points) to 28 s (120 k-points) on 16 vCPUs (AMD EPYC), summing to 48 s.", "PBEsol+U single point, 2 runs (22 atoms, 12 k-points, spin-polarised, light settings): 12 s each on 4 vCPUs (AMD EPYC).", "PBEsol+U search for the lowest filling of the orbitals, 2 runs (22 atoms, 8 k-points, spin-polarised, light settings): 14 to 64 s each on 4 vCPUs (AMD EPYC).", "PBEsol+U relaxation (22 atoms, 36 k-points, spin-polarised, 14 steps): 36 s on 16 vCPUs (AMD EPYC).", "PBEsol+U single point with band energies, 2 runs (22 atoms, 120 k-points, spin-polarised): 33 s (bands at 55 k-points) and 43 s (bands at 105 k-points) on 16 vCPUs (AMD EPYC).", "PBEsol+U DFPT Γ-point phonons, permittivity and Born charges with their ground state (22 atoms, 72 k-points, 288-point k-mesh for the field's response in a reduced basis, spin-polarised): 47 min on 32 vCPUs (Intel Xeon).", "Together these used 67 vCPU-hours."]}}